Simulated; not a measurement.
{"formula": "BaCo2As2", "space_group": "I4/mmm", "property": "surface energy and work function", "of": {"face": "(0 0 1)", "termination": "half a plane of Ba, with As at 1.94 Å beneath it as cut"}, "method": {"name": "r²SCAN on a slab", "program": "dft", "known_error": "In our r²SCAN tests on four faces of Fe and Ni, work functions were 0.25 to 1.0 eV too low, and Fe's mean surface energy matched measurement; other magnets' are untested."}, "notes": ["The slab was started in the crystal's magnetic order, and no other was tried at the face.", "The surface stress is rough: in our test on one face of a metal, it went from 0.8 to 1.9 N/m with the mesh and the thickness.", "The moments are sizes, for each element's outermost atoms, however deep those lie. Each is within a sphere whose radius is about 0.4 of its atom's shortest bond, so a change in that bond at the face changes the value by that alone.", "The cut leaves half of one plane on each side, and a face that ends in a whole plane can have very different values.", "The cut breaks 25.6 Ba–As (3.37 to 3.44 Å) bonds per nm², for the two new faces together.", "The slab is bare and stoichiometric. A learned potential (PET-OMat) chose its cut and starting positions, from which r²SCAN relaxed it. A reconstruction may have been missed, and no other thickness was tried.", "The remaining notes are on the crystal's structure and ground state.", "r²SCAN can give a metal moments that are too large, or that the real one lacks, and can choose the wrong order."], "caution": "Some of these results are doubtful; see the notes after them.", "values": {"surface_energy_J_per_m2": 0.71, "work_function_eV": 1.55, "tensile_surface_stress_averaged_over_directions_N_per_m": 0.8, "outer_atoms_move_out_from_slab_middle_A": {"Ba": -0.38}, "moment_within_spheres_of_topmost_atoms_μB": {"Co": 1.2}, "their_moment_within_spheres_in_the_crystal_μB": {"Co": 1.12}}, "structure": {"cell": {"a": 3.955, "c": 12.639}, "sites": [["Ba", "2a", 0, 0, 0], ["Co", "4d", 0, 0.5, 0.25], ["As", "4e", 0, 0, 0.3467]], "relaxed_in": "r²SCAN", "starting_structure": "a calculated one from the Materials Project", "slab": {"atoms": 20, "thickness_A": 12.6, "surface_cell": {"a": 5.51, "b": 5.67, "gamma": 90.0}}}, "ground_state": {"method": "r²SCAN", "program": "dft", "energy_above_hull_meV_per_atom": 0, "magnetic_order": "antiferromagnetic"}, "notes_on_the_results": {"notes": ["Those differ slightly, which adds to the error of any difference between the runs, and can by itself fail a check.", "The remaining notes are on the crystal's structure and ground state.", "In its magnetic order, a distortion strains the crystal by up to 1.5%, which is averaged out in the structure that is given."]}, "run_times": {"this_property": ["The learned potential PET-OMat, first guess at the structure, which DFT may not use (10 atoms): 8 s on 4 vCPUs (AMD EPYC).", "The learned potential PET-OMat, screening and relaxations of candidate slabs, 3 runs (at most 96 atoms): from 57 s (1 face) to 6.0 min (12 faces) on 16 vCPUs (AMD EPYC), summing to 8.2 min.", "r²SCAN relaxation in a fixed cell, 4 runs (spin-polarised, cell with vacuum): from 73 s (20 atoms, 49 k-points, 4 steps) to 5.2 min (40 atoms, 25 k-points, 10 steps) on 16 vCPUs (AMD EPYC), summing to 13 min.", "r²SCAN single point (20 atoms, 100 k-points, spin-polarised, cell with vacuum): 7.1 min on 16 vCPUs (AMD EPYC).", "r²SCAN single point, 6 runs (spin-polarised): from 56 s (10 atoms, 1,100 k-points) to 3.9 min (30 atoms, 56 k-points, cell with vacuum) on 16 vCPUs (AMD EPYC), summing to 14 min.", "Together these used 11 vCPU-hours.", "These runs were for 4 cuts of its faces together."]}}